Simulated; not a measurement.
{"step": "Al(CH2CHCH2)(C2H5)* → Al(C2H5)* + CH2CHCH2*", "face": "RhAl(110)", "about": "Part of a network of reactions for the thermal atomic layer deposition of RhAl on itself. The slab was cut from the crystal at rev-vdW-DF2's lattice (a = 2.990 Å), and is 6.4 Å thick, with its lowest 50% of atoms held and Al and Rh outermost. In rev-vdW-DF2 it had the lowest surface energy of 8 endings of 5 low-index faces that aren't polar, each in its smallest cell, at chemical potentials midway between those of the film's equilibria with its two neighbouring solids. In rev-vdW-DF2's tests of this slab with Cl, CO and an adatom, a finer k-mesh than the energies' moved an energy of adsorption by up to 0.04 eV (2.3%), a wider cell (where the site was the same) by 0.009 eV (0.5%), and more held layers by 0.06 eV (3.7%), where the percentages are of those energies' mean size.", "method": "Plane-wave PAW DFT in our DFT code. rev-vdW-DF2 made the structures and vibrations, from starts that learned potentials proposed, and r²SCAN+rVV10, optB88-vdW and RPBE are single points on those structures. optB88-vdW is close kin to rev-vdW-DF2, so their agreement shows little, and RPBE has no dispersion, so it binds large fragments too weakly. A star marks what is adsorbed. Each fragment is alone in its cell on a clean face, where a film that grows is crowded and rough. Energies are electronic, with no zero-point energy unless they say so. The slab is Al32Rh32, with its lowest 32 atoms held, in a cell of 1.01 nm² by 25 Å, with a dipole correction. Its k-mesh is 2×2 shifted for structures and 3×3 for energies, which are extrapolated from a Gaussian smearing of 0.2 eV. Each energy had a search for lower electronic states. rev-vdW-DF2's also tested for a magnet, and the other methods have spin only where it found one. Wavenumbers are with the slab held still, so by the reduced mass the stretch of a bond to one of its atoms is too low, by up to about half where that atom is much the lighter. Reactants and products are each at their lowest found, and apart, from runs that aren't among those timed here. Atoms count as bonded within 1.22 times the sum of their covalent radii plus 0.1 Å, and hollows of different stacking aren't told apart.", "search": "The learned potential PET-MAD began 32 scans, and refined the lowest, which it also tried at 24 other places. Another learned potential climbed from 32 copies of the lowest tops. DFT tried 2 of the lowest paths, and a lower one may exist. Moves between sites and conformers are taken to be faster than the step. One calculator jumped between all these structures, which is the likely cause of any warning on its trajectory's energy.", "known_errors": ["Against 15 barriers of small molecules on Ru, Rh, Ir and NiAl, derived from measurements (three are those of functionals that match molecular beams, one of them RPBE), the mean absolute error was 0.41 eV (46% of the mean size) in rev-vdW-DF2, 0.50 (55%) in r²SCAN+rVV10, 0.35 (39%) in optB88-vdW and 0.16 (18%) in RPBE. On average rev-vdW-DF2 put the 7 from the gas 0.56 eV (77%) too low, the 5 splittings on the surface 0.29 eV (31%) too low and the 3 recombinations 0.28 eV (22%) too high. In rev-vdW-DF2, 29 differences between them of over 0.2 eV (0.87 on average) were 58% off, and 86% had the right sign. So rev-vdW-DF2 missed our pass mark (0.2 eV and 25%, with differences under 50% off and 85% right in sign). RPBE met it. Trends between faces are barely tested. No measured case had a halogen, a precursor or a large ligand, or was on Mo or a silicide.", "In all 26 whole reactions that were checked against tabulated enthalpies (of metal halides, carbonyls and RuO₄), all four methods put the way from the gaseous precursor to the film too far uphill, by a mean 1.6 to 1.9 eV a molecule (47% to 57% of the mean size). Their spread doesn't show this error, and how it's shared among the steps is unknown.", "A random 162 steps were searched again on PET-MAD alone, about three times as hard and from another seed. In rev-vdW-DF2 its top was over 0.1 eV lower (about 14% of a typical barrier) in 24, and that much higher in 11. Only 10 of the lower ones were converged saddles that lead to the products, and those were at most 0.5 eV lower.", "As a test of the program alone, VASP made r²SCAN+rVV10 single points on the same structures for 1099 steps of smaller fragments without spin. Its barriers differed from our DFT code's by a mean 0.004 eV (0.6% of their mean size), and by at most 0.03."], "outcome": "The top is a saddle that was converged on DFT's forces, with a negative curvature along its mode. DFT relaxations from its two sides gave the structures before and after it. Those could stop at 0.05 eV/Å, so either may be a shelf and no true minimum.", "top_above_the_reactants_eV": {"rev-vdW-DF2": 0.22, "r²SCAN+rVV10": 0.22, "optB88-vdW": 0.19, "RPBE": 0.25, "range": "0.06 eV, 27% of their mean size (0.03 eV without RPBE)"}, "reaction_energy_eV": {"rev-vdW-DF2": -0.35, "r²SCAN+rVV10": -0.34, "optB88-vdW": -0.36, "RPBE": -0.46, "range": "0.12 eV, 32% of their mean size (0.02 eV without RPBE)", "signs": "agree"}, "rates": {"about": "By transition-state theory, at kT/h over the highest in free energy of the top and the two sides, with no tunnelling, diffusion or count of equivalent paths. Where two fragments meet, a constant is per site, and is to be multiplied by both coverages. The adsorbate's atoms vibrate harmonically on a rigid slab, with imaginary modes and those under 50 cm⁻¹ raised to that, which understates the entropy of what is loosely bound.", "°C": [200, 300, 400], "forward": {"rev-vdW-DF2_zero_point_change_to_the_top_eV": -0.05, "rev-vdW-DF2_prefactor_over_the_top_at_300_°C_per_s": "3.4e+12", "log10_rate_constant_per_s": {"rev-vdW-DF2": [10.7, 11.0, 11.3], "r²SCAN+rVV10": [10.6, 11.0, 11.2], "optB88-vdW": [11.0, 11.3, 11.5], "RPBE": [10.3, 10.7, 11.0], "range": [0.7, 0.6, 0.5], "range_without_RPBE": [0.4, 0.3, 0.3]}}, "backward": {"rev-vdW-DF2_zero_point_change_to_the_top_eV": -0.03, "rev-vdW-DF2_prefactor_over_the_top_at_300_°C_per_s": "1.1e+12", "log10_rate_constant_per_s": {"rev-vdW-DF2": [6.3, 7.3, 8.0], "r²SCAN+rVV10": [6.4, 7.4, 8.1], "optB88-vdW": [6.5, 7.5, 8.2], "RPBE": [4.8, 6.1, 7.0], "range": [1.7, 1.4, 1.2], "range_without_RPBE": [0.2, 0.2, 0.2]}}}, "in_rev-vdW-DF2": {"apart": {"Al(CH2CHCH2)(C2H5)*": "Al to 2 Al and 2 Rh; C to 1 Rh (×3)", "Al(C2H5)*": "Al to 2 Al and 2 Rh", "CH2CHCH2*": "C to 1 Rh (×3)"}, "along_the_path": {"before": {"eV_against_the_top_on_the_structures_mesh": -0.1, "parting_Al1–C14_Å": 2.21, "bonded": "Al to 2 Al and 2 Rh; C to 1 Rh (×2); C to 1 Al"}, "top": {"eV_against_the_top_on_the_structures_mesh": 0.0, "parting_Al1–C14_Å": 2.9, "bonded": "Al to 2 Al and 2 Rh; C to 1 Rh (×2); C to 1 Al"}, "after": {"eV_against_the_top_on_the_structures_mesh": -0.52, "parting_Al1–C14_Å": 4.45, "bonded": "Al to 2 Al and 2 Rh; C to 1 Rh (×3)"}}, "at_the_top": {"bonds_to_the_slab_Å": {"Al1–Rh(s)": [2.46, 2.47], "Al1–Al(s)": [2.74, 2.9], "C9–Rh(s)": [2.24], "C12–Rh(s)": [2.26], "C14–Al(s)": [2.13]}, "own_bonds_Å": {"Al1–C2": 1.97, "C2–C5": 1.54, "C9–C12": 1.41, "C12–C14": 1.48}, "bader_charge_e": 0.37, "bader_charges_e": {"Al1": 1.8, "C2": -0.67, "C5": 0.04, "C9": -0.14, "C12": -0.09, "C14": -0.55}, "work_function_eV": {"clean": 5.05, "with_it": 4.37}, "d_band_centre_of_the_bonded_atoms_when_clean_eV": -1.61, "largest_move_of_a_slab_atom_Å": 0.16, "wavenumbers_cm-1": "83i 43 57 92 102 130 149 159 205 222 279 293 334 426 470 539 585 612 755 889 895 916 925 929 956 978 992 1151 1164 1189 1209 1331 1366 1387 1391 1444 1446 1455 2863 2909 2922 2925 2951 2980 2989 2991 2993 3071", "structure_Å": "Al1 0.00 0.00 1.83; C2 -0.15 0.29 3.77; H3 -0.26 -0.67 4.30; H4 -1.11 0.82 3.91; C5 0.99 1.12 4.39; H6 0.81 1.34 5.45; H7 1.11 2.09 3.87; H8 1.96 0.60 4.33; C9 4.91 -1.49 2.11; H10 5.00 -2.55 2.38; H11 5.76 -0.87 2.43; C12 3.63 -0.91 2.05; H13 3.56 0.16 2.32; C14 2.36 -1.66 2.08; H15 1.71 -1.38 2.93; H16 2.53 -2.75 2.16; Al(s) -1.78 1.30 -0.06; Al(s) 1.72 -1.24 0.09; Rh(s) 0.83 1.23 -0.14; Rh(s) -0.89 -1.17 -0.14; Rh(s) 4.41 -1.18 -0.05"}}, "run_times": ["a search for a fragment's poses with the learned potential PET-MAD (80 atoms): 598 s on 16 vCPUs (AMD EPYC).", "a search for a step's saddles with the learned potential PET-MAD (80 atoms): 376 s on 16 vCPUs (AMD EPYC).", "rev-vdW-DF2 search for a saddle and its ends in our DFT code, with the learned potential PET-MAD choosing the steps, 2 runs (80 atoms): 344 to 667 s each on 16 vCPUs (AMD EPYC, Intel Xeon).", "rev-vdW-DF2 relaxation of a slab in our DFT code (64 atoms): 21 s on 16 vCPUs (AMD EPYC).", "rev-vdW-DF2 single point on a slab in our DFT code, with a search for lower electronic states, 3 runs (64 to 80 atoms): 12 to 175 s each on 16 vCPUs (AMD EPYC).", "r²SCAN+rVV10 single point on a slab in our DFT code, with a search for lower electronic states, 2 runs (64 to 80 atoms): 72 to 147 s each on 16 vCPUs (AMD EPYC, Intel Xeon).", "optB88-vdW single point on a slab in our DFT code, with a search for lower electronic states, 2 runs (64 to 80 atoms): 21 to 42 s each on 16 vCPUs (AMD EPYC).", "RPBE single point on a slab in our DFT code, with a search for lower electronic states, 2 runs (64 to 80 atoms): 18 to 91 s each on 16 vCPUs (AMD EPYC, Intel Xeon).", "searches for saddles and their ends with a learned potential, and not DFT (80 atoms): 32 s on one shared H100.", "rev-vdW-DF2 force constants of an adsorbate by finite differences in our DFT code, 3 runs (80 atoms): 378 to 1,648 s each on 16 vCPUs (AMD EPYC, Intel Xeon)."]}